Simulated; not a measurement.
{"formula": "Ca3SbBO3", "space_group": "P6_3/mmc", "property": "point defect", "of": {"defect": "La on Ca's site", "site": ["Ca", "2b", 0, 0, 0.25]}, "method": {"name": "r²SCAN supercell at one k-point, searched from several starting structures in PBEsol, corrected for its size, and set against HSE06's band edges", "program": "VASP 6.6.1, with our DFT code for the band edges and the permittivity, and pydefect 0.10.1 for the correction"}, "notes": ["Charges from +1 to −1 were calculated, in a supercell of 64 atoms whose images lie 10.3 Å apart. There, at one mean-value k-point, away from Γ, VASP relaxed eleven defect structures with PBEsol, and then, with r²SCAN, the best at each charge that the defect held. A relaxation stops, often at its first step in the second functional, once it is predicted to gain under 4 meV more in the first or 8 meV in the second, and that gain is counted. One that runs out of steps may have up to 50 meV left. The size correction (after Kumagai and Oba) uses a static permittivity of 10.0 to 13.8 by axis. Of two sites it is on the one that is lowest at a charge of +1, by 0.16 eV in PBEsol. Its other charges were started only there, and on another site its levels may differ.", "Where La has a partly filled d or f shell, its levels are less sure, since r²SCAN misplaces such a shell.", "The remaining notes are on the crystal's structure and ground state.", "The gap in r²SCAN is typically 20 to 30% too narrow, by our tests.", "With spin–orbit coupling a gap in r²SCAN is usually too narrow, so it needn't be nearer the real one than the gap without."], "caution": "Some of these results are doubtful; see the notes after them.", "values": {"host_band_gap_eV": 2.89, "stable_charges": [1, 0], "further_charges_may_be_stable": true, "transition_levels": [{"charges": "+1/0", "above_valence_band_eV": null, "below_conduction_band_eV": null}], "formation_energy_with_fermi_level_at_valence_band_top_eV": {"+1": -0.93, "0": null}, "formation_energy_with_fermi_level_in_mid_gap_eV": 0.51, "growth_for_these_energies": {"favours_the_defect": "most", "chemical_potentials_from_elements_at_0_K_eV": {"La": -2.04, "Ca": -1.6}, "in_equilibrium_with": ["solid Ca₃(BO₃)₂ from the Materials Project", "solid LaB₆ from the Materials Project", "solid CaO from the Materials Project", "solid La₂SbO₂ from our own calculations"]}, "unpaired_electrons": {"+1": 0, "0": 1}}, "structure": {"cell": {"a": 5.132, "c": 12.781}, "sites": [["Ca", "2b", 0, 0, 0.25], ["Ca", "4f", "1/3", "2/3", 0.6135], ["Sb", "2a", 0, 0, 0], ["B", "2c", "1/3", "2/3", 0.25], ["O", "6h", 0.4879, 0.9758, 0.25]], "relaxed_in": "r²SCAN", "starting_structure": "a calculated one, made by putting other elements into a structure from the Materials Project or the Crystallography Open Database and relaxing it with the learned potential PET-OMat"}, "ground_state": {"method": "r²SCAN", "program": "our DFT code", "energy_above_hull_meV_per_atom": 0, "magnetic_order": "none"}, "notes_on_the_results": {"notes": ["Aligned by the mean electrostatic potential, HSE06's valence-band top lies 0.21 eV below r²SCAN's, and its conduction-band bottom 0.16 eV above r²SCAN's, whose gap is 2.53 eV with the supercell's settings. These values leave out spin–orbit coupling, which narrows the ground state's gap by 0.16 eV. Unless it is said below, a deep level stays put while those edges move, so its depth changes by that edge's shift.", "It isn't known whether the defect can turn negative.", "At a charge of +1, it has 6 O at 2.57 Å, 3 B at 2.98 Å and 2 Sb at 3.18 to 3.23 Å, where Ca had 6 O at 2.57 Å, 3 B at 2.96 Å and 2 Sb at 3.20 Å. At a charge of 0 the defect has the localised electron. 54% of its orbital is on one La, with 13% in all on two Ca nearby. The La's 6 bonds to O, of 2.57 Å, change by between −0.01 and +0.08 Å, and its 2 bonds to Sb, of 3.18 to 3.23 Å, lengthen by between 0.00 and 0.06 Å.", "The following capture's numbers are only for information, and aren't settled, since the energy of one of its two charges isn't. At a charge of 0 the defect can capture a hole from the valence-band top, which frees 2.38 eV. The atoms then move, by 1.3 amu^½ Å in mass-weighted distance, and give 0.33 eV to phonons, so the emission peaks at 2.05 eV. Of that relaxation, 0.17 eV is the correction for the cell's size, mostly for the ions' polarisation beyond it. The motion and its forces are only those within the cell. By the forces that set off that motion, the phonons' mean energy is 55 meV, and so the Huang–Rhys factor is 6.0. That makes the band 0.32 eV wide at half its height in the cold, and 0.36 eV at 300 K. The two states' parabolas cross 3.2 eV up, which is the classical barrier to capture without light. Any error in HSE06's gap passes into these energies.", "At a charge of 0 the electron settles on La, whose empty 4f levels r²SCAN puts too low, so that charge's energy and levels aren't settled.", "These numbers aren't settled, and are only for information. With the Fermi level at the valence-band top, the formation energy came out at 1.45 eV at a charge of 0 and 4.53 eV at −1. A localised carrier's energy is from an orbital of the distorted cell without it, and moves with its band edge from r²SCAN to HSE06. Counted from the valence-band top, the runs put the level (+1/0) at 2.38 eV.", "O₂ is taken as no richer than at 1000 K and 1 bar, and all else is at 0 K. With the Fermi level less than 0.93 eV above the valence-band top its energy is below zero, so it would form until it had pushed the Fermi level back.", "Only the nearest neighbours are listed, so longer bonds may be left out. HSE06 often makes so wide a gap too narrow, by a few tenths of an eV or, in the widest, by over 2 eV, so levels may lie further from one edge or both than is given, and one just inside the true gap may be missed. The edges' error also passes into the formation energies of charged states, and of those with a shallow or localised carrier."], "on_the_method": {"known_error": "Twenty donors' levels were 0.15 eV from measured ones on average, but the seven deeper than 0.1 eV were 0.4 off and the worst 1.4; formation energies were 0.5 eV off for Schottky and Frenkel pairs, nearly all in halides, and a like calculation of neutral oxygen vacancies was 0.8 eV off."}}, "run_times": {"this_property": ["Our DFT code, r²SCAN single point (16 atoms, 50 k-points): 10 s on 4 vCPUs (Intel Xeon).", "Our DFT code, HSE06 single point with band energies (16 atoms, 50 k-points, bands at 1 k-point): 49 s on 16 vCPUs (Intel Xeon).", "Our DFT code, r²SCAN single point with band energies (16 atoms, 108 k-points, bands at 4 k-points): 16 s on 4 vCPUs (Intel Xeon).", "Our DFT code, r²SCAN DFPT Γ-point phonons, permittivity and Born charges with their ground state (16 atoms, 81 k-points, further k-points of its own for the field's response): 46 s on 16 vCPUs (AMD EPYC).", "pydefect, finite-size charge corrections, 17 runs: 2 to 4 s each on 4 vCPUs (Intel Xeon), summing to 46 s.", "Its runs, timed or not, include those on the perfect crystal, and any on an element, but not those behind its hull of competing phases."]}}